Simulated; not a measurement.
{"formula": "BaAuIn2Sn", "space_group": "Imm2", "property": "plasma frequency and Fermi velocity", "method": {"name": "r²SCAN", "program": "The DFT code and BoltzTraP2 26.3.1", "known_error": "In our tests on 28 metals, its plasma frequencies missed the measured ones by 13% in the median and were mostly too high, most of all in the magnets Fe and FeSn, at 1.7 and 2.6 times the measured."}, "notes": ["BoltzTraP2 interpolated the bands from 1734 irreducible k-points. The sums over the Fermi surface are at 300 K, without spin–orbit coupling. The plasma frequency is Drude's, unscreened. All electrons are taken to have one mean free path λ, which isn't calculated. Correlations that make electrons heavier are left out."], "values": {"plasma_frequency_eV": 4.51, "rms_fermi_velocity_1e5_m_per_s": 7.53, "resistivity_times_mean_free_path_1e-16_ohm_m2": 19.2, "lowest_plasma_frequency_eV": 3.44, "highest_plasma_frequency_eV": 5.08, "resistivity_times_mean_free_path_along_best_axis_1e-16_ohm_m2": 14.8, "resistivity_times_mean_free_path_along_worst_axis_1e-16_ohm_m2": 33.7}, "structure": {"cell": {"a": 4.856, "b": 4.879, "c": 11.858}, "sites": [["Ba", "2a", 0, 0, 0], ["Au", "2a", 0, 0, 0.3737], ["In", "2a", 0, 0, 0.6031], ["In", "2b", 0, 0.5, 0.2555], ["Sn", "2b", 0, 0.5, 0.7552]], "relaxed_in": "r²SCAN", "starting_structure": "a calculated one from the Alexandria database"}, "ground_state": {"method": "r²SCAN", "program": "dft", "energy_above_hull_meV_per_atom": 30, "magnetic_order": "none"}, "notes_on_the_results": {"notes": ["The plasma frequency is 5.08 eV along b, 4.84 along a and 3.44 along c, with a root mean square of 4.51. On their own k-mesh, these sums have 0.39 states per eV and atom at the Fermi level.", "The resistivity times λ is 14.8 × 10⁻¹⁶ Ω m² along b, 17.0 along a and 33.7 along c, with a harmonic mean of 19.2.", "The remaining notes are on the crystal's structure and ground state.", "The crystal lies 30 meV per atom above another structure of this formula, one from OQMD in space group I4mm."]}, "run_times": {"this_property": ["r²SCAN single point with band energies, 2 runs (5 atoms, 320 k-points): 19 s (bands at 98 k-points) and 33 s (bands at 258 k-points) on 4 vCPUs (AMD EPYC).", "r²SCAN single point with band energies, 5 runs (5 atoms, 320 k-points): from 16 s (bands at 320 k-points) to 26 s (bands at 1,734 k-points) on 16 vCPUs (AMD EPYC), summing to 92 s.", "BoltzTraP2, band interpolation and Boltzmann transport, 4 runs (5 atoms, 4 bands): from 9 s (613 irreducible k-points) to 24 s (1,734 irreducible k-points) on 4 vCPUs (AMD EPYC), summing to 55 s.", "Together these used 32 vCPU-minutes."]}}